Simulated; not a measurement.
{"formula": "BaTiO3", "space_group": "Amm2", "property": "Seebeck coefficient against doping and temperature", "of": {"carriers": "electrons"}, "method": {"name": "Boltzmann equation at a constant relaxation time, on HSE06's bands with spin–orbit coupling, as our own script fitted them to its levels and r²SCAN's", "program": "The DFT code and BoltzTraP2 26.3.1"}, "notes": ["BoltzTraP2 interpolated the bands from 376 k-points that symmetry leaves distinct, and misses further points near the edges by about 1 meV.", "Each mass is that of one parabolic band with as many electrons and the same conductivity or Seebeck coefficient.", "The values without an axis are for grains of all orientations side by side.", "While one sign of carrier conducts, the coefficient depends on how the relaxation time changes with energy, and not on its length. The second set of values has scattering in proportion to the density of states, which in doped crystals missed measurements by more, nearly always falling short, and sometimes had the wrong sign.", "Doping only moves the Fermi level in the static crystal's bands, which is crude at 10²¹ per cm³. Phonon drag and polarons are left out, and whether the crystal can be so doped or so heated isn't calculated.", "The remaining notes are on the crystal's structure and ground state.", "The gap in r²SCAN is typically 20 to 30% too narrow, by our tests."], "caution": "Some of these results are doubtful; see the notes after them.", "values": {"net_doping_per_cm3": [1e+18, 1e+19, 1e+20, 1e+21], "seebeck_coefficient_microvolt_per_K": {"300 K": [-494, -301, -144, -89], "600 K": [-655, -459, -278, -151], "900 K": [-752, -555, -363, -196]}, "seebeck_coefficient_with_scattering_by_density_of_states_microvolt_per_K": {"300 K": [-415, -222, -61, -27], "600 K": [-528, -332, -150, -61], "900 K": [-615, -417, -229, -103]}, "seebeck_coefficient_by_axis_microvolt_per_K": {"a": {"300 K": [-491, -297, -132, -80], "600 K": [-632, -435, -254, -136], "900 K": [-728, -530, -339, -180]}, "b": {"300 K": [-509, -317, -170, -97], "600 K": [-690, -493, -310, -160], "900 K": [-775, -577, -383, -204]}, "c": {"300 K": [-491, -298, -147, -93], "600 K": [-664, -468, -288, -159], "900 K": [-764, -567, -375, -206]}}, "conductivity_over_relaxation_time_1e18_per_ohm_m_s": {"300 K": [0.03, 0.29, 2.6, 20], "600 K": [0.024, 0.24, 2.3, 20], "900 K": [0.021, 0.21, 2.1, 20]}, "conductivity_over_relaxation_time_by_axis_1e18_per_ohm_m_s": {"a": {"300 K": [0.046, 0.45, 3.9, 23], "600 K": [0.033, 0.33, 3.0, 23], "900 K": [0.026, 0.26, 2.5, 22]}, "b": {"300 K": [0.018, 0.17, 1.7, 19], "600 K": [0.018, 0.18, 1.8, 19], "900 K": [0.018, 0.18, 1.8, 19]}, "c": {"300 K": [0.025, 0.25, 2.1, 18], "600 K": [0.02, 0.2, 2.0, 18], "900 K": [0.019, 0.19, 1.9, 19]}}, "fermi_level_above_the_conduction_band_bottom_eV": {"300 K": [-0.08, -0.02, 0.06, 0.21], "600 K": [-0.24, -0.12, 0.01, 0.18], "900 K": [-0.43, -0.25, -0.07, 0.15]}, "conductivity_mass_in_electron_masses": {"300 K": [0.95, 0.97, 1.1, 1.4], "600 K": [1.2, 1.2, 1.2, 1.4], "900 K": [1.3, 1.3, 1.3, 1.4]}, "seebeck_mass_in_electron_masses": {"300 K": [1.0, 1.0, 1.2, 3.1], "600 K": [1.8, 1.8, 2.0, 3.1], "900 K": [2.5, 2.5, 2.6, 3.1]}, "highest_power_factor_over_relaxation_time_1e10_W_per_m_K2_s": {"300 K": 16, "600 K": 45, "900 K": 76}, "doping_at_that_power_factor_per_cm3": {"300 K": 1e+21, "600 K": 1e+21, "900 K": 1e+21}, "seebeck_coefficient_at_that_power_factor_microvolt_per_K": {"300 K": -89, "600 K": -151, "900 K": -196}, "with_a_coefficient_of_at_least_100_microvolt_per_K": {"highest_power_factor_over_relaxation_time_1e10_W_per_m_K2_s": {"300 K": 11}, "doping_at_that_power_factor_per_cm3": {"300 K": 5e+20}, "seebeck_coefficient_at_that_power_factor_microvolt_per_K": {"300 K": -100}}, "gap_of_these_bands_eV": 3.74}, "structure": {"cell": {"a": 3.963, "b": 5.716, "c": 5.749}, "sites": [["Ba", "2a", 0, 0, 0], ["Ti", "2b", 0.5, 0, 0.4844], ["O", "2a", 0, 0, 0.5181], ["O", "4e", 0.5, 0.243, 0.2713]], "relaxed_in": "r²SCAN", "starting_structure": "a measured one from the Crystallography Open Database"}, "ground_state": {"method": "r²SCAN", "program": "dft", "energy_above_hull_meV_per_atom": 0, "magnetic_order": "none"}, "notes_on_the_results": {"notes": ["The bands are r²SCAN's, corrected by a fit to HSE06's own levels at 75 k-points. Near the edges the fit misses a point that is left out of it by about 2 meV, on average.", "The bands have a gap of 3.74 eV, against a gap of 2.66 eV in r²SCAN with spin–orbit coupling.", "Within 0.3 eV of their bottom, the conduction bands have minima at Γ (one valley), at a point near k = (0.08, 0, 0) (2 valleys, with one spin, 0.17 eV higher) and at a point near k = (0.09, 0, 0) (2 valleys, with one spin, 0.20 eV higher). Here k is in the reciprocal axes of the conventional cell. Valleys with a barrier of under 15 meV between them count as one. Where the coupling parts the spins, a valley that is named for a point may lie beside it.", "The highest power factor is sought among the dopings of 10¹⁷ to 10²¹ per cm³ that give the coefficient the carriers' own sign, and leave the Fermi level within 0.5 eV of the gap. At 300, 600 and 900 K it is still rising at one of those limits. At 300 K its coefficient is under 100 μV/K in size, so the carriers' own conduction of heat would leave a poor thermoelectric."], "on_the_method": {"known_error": "In our only tests with gaps over 1 eV in r²SCAN, on three oxides and TiCoSb, whose gaps reach 2.2 eV, it fell short of all 14 measured coefficients, typically by a third."}}, "run_times": {"this_property": ["r²SCAN+SOC single point with band energies, 2 runs (5 atoms, 128 k-points): 8 s (bands at 111 k-points) and 16 s (bands at 267 k-points) on 16 vCPUs (AMD EPYC).", "r²SCAN+SOC single point with band energies, 3 runs (5 atoms, 128 k-points): from 12 s (bands at 17 k-points) to 13 s (bands at 27 k-points) on 4 vCPUs (AMD EPYC), summing to 38 s.", "Gaussian-process model of a hybrid's correction to the bands, 3 runs: 2 to 3 s each on 4 vCPUs (AMD EPYC), summing to 7 s.", "HSE06+SOC single point with band energies, 2 runs (5 atoms, 5×5×5 k-mesh, light settings): 45 s (bands at 20 k-points) and 60 s (bands at 28 k-points) on 16 vCPUs (AMD EPYC).", "BoltzTraP2, band interpolation and Boltzmann transport (5 atoms, 14 bands, 376 irreducible k-points): 14 s on 4 vCPUs (AMD EPYC).", "BoltzTraP2, band interpolation and search for valleys (5 atoms, 14 bands, 376 irreducible k-points): 9 s on 4 vCPUs (AMD EPYC).", "Together these used 39 vCPU-minutes."]}}